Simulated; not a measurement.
{"material": "amorphous Ta₀.₆Ge₀.₄O₂.₃ on Ge", "family": "amorphous insulators on silicon, germanium and other cubic channels", "design": {"channel": "Ge", "host": "Ta", "guest": "Ge", "share": 0.4, "nitrogen": 0}, "what": "band alignment of amorphous Ta₀.₆Ge₀.₄O₂.₃ and Ge(001), as the mean of 10 stacks", "method": "A stack is periodic, with two abrupt interfaces on Ge(001), and has no native oxide, interlayer, hydrogen or fixed charge. The insulator has just enough extra anions to take the electrons of the faces' cut bonds. The insulator was melted and quenched between the faces by the learned potential PET-MAD, with every mass set to 25 u, under restraints that keep the channel whole, its back bonds free of anions, the anions apart and the film unpolarised. Then r²SCAN relaxed it for up to about eight steps at one k-point, with the channel's inner planes held, and lined up the two sides by the potentials at their atoms. The insulator's edges are medians over 6 cells of the glass alone, which PET-MAD quenched and r²SCAN relaxed. They are from PBE0 with 1/ε∞ of exact exchange, in one snapshot of PET-MAD's zero-point and 300 K vibrations. The channel's edges are HSE06's at r²SCAN's lattice, with the valence edge raised as spin–orbit coupling raises r²SCAN's. The code is our DFT code, but for the channel's lattice and spin–orbit shift and the glass's ε∞, which are VASP's. The optical permittivity is from r²SCAN in VASP.", "check_against_measurements": {"summary": "This method failed its check, against internal photoemission from one group on 12 channels and photoemission from seven groups on silicon. Between channels, a change in the insulator's conduction edge over the channel's valence edge was 0.68 eV off (root mean square), where 0.5 was allowed and predicting no change gives 0.70. A change of insulator was 0.69 eV off for electrons, against 0.64, and 0.87 for holes, against 0.92. Without silica, both were about twice as far off as predicting no change. Against internal photoemission, the conduction edges of insulators other than silica lay 0.5 eV too low on silicon, on average, and 0.5 eV too high on germanium. Barriers for holes were 0.7 eV too high on average, and Al₂O₃'s and HfO₂'s on silicon 0.9 to 2.3 eV too high. Nine of the alloy channels weren't compared, SiGe among them. The channel's gap, which the barrier for electrons subtracts, is unchecked, as are the density, the permittivity and the bonds.", "properties": {}}, "caveats": ["The potential feels no long-range field, and it sets where the ions near the interface end up, and so the interface's dipole. Melting eight pairs again in r²SCAN moved their mean barriers by up to 0.7 eV, and the standard errors leave that out.", "A stack has a gap if r²SCAN gives it over 0.3 eV at its one k-point. The others are averaged in, and the mean is unsound if they are the majority.", "By our own rule, a cell is partly crystallised if its cations' strongest Bragg peak is over half a perfect crystal's. Glassy ones have 0.15 to 0.4 of it, and some lie between.", "The hybrid's gaps of these glasses can miss those of real films by about 2 eV either way. Silica's is 9.9 eV against a measured 8.9 (Afanas'ev and Stesmans, 2000)."], "percent_of_stacks_with_a_gap": 90.0, "channel_gap_ev": 0.618, "values": {"electron_barrier_ev": 1.838, "hole_barrier_ev": 3.802, "insulator_gap_ev": 6.258, "density_g_cm3": 5.587, "optical_permittivity": 3.335}, "standard_errors_of_sampling": {"electron_barrier_ev": 0.154, "hole_barrier_ev": 0.145, "insulator_gap_ev": 0.09, "density_g_cm3": 0.075, "optical_permittivity": 0.034}, "standard_deviation_between_stacks_ev": 0.443, "with_the_glass_edges_from": {"r2scan": {"electron_barrier_ev": 0.982, "hole_barrier_ev": 2.53}, "hse06": {"electron_barrier_ev": 1.334, "hole_barrier_ev": 3.274}, "dielectric_dependent_pbe0_at_rest": {"electron_barrier_ev": 1.89, "hole_barrier_ev": 3.956}}, "partly_crystallised_but_counted_with_the_rest": {"stacks": "0 of 10", "cells_of_the_glass": "0 of 6"}, "definitions": "The barrier for holes is the channel's valence edge less the insulator's, and that for electrons is the insulator's conduction edge less the channel's. By our own rule, the glass's valence edge passes over one filled level for every 20 anions, which in oxides usually puts it 0.2 to 0.7 eV under the highest, and with nitrogen can put it further. Its conduction edge passes over up to as many empty levels that are spread over fewer than ten atoms.", "run_times": ["r²SCAN and HSE06 on the channel's crystal in our DFT code (8 atoms): 44 s on 16 vCPUs (Intel Xeon).", "melt, quench and vibrations of the glass with PET-MAD, 6 runs (99 atoms): 1,919 to 2,270 s each on 4 vCPUs (AMD EPYC).", "r²SCAN relaxation of the glass in our DFT code, 6 runs (99 atoms): 188 to 647 s each on 16 vCPUs (AMD EPYC, Intel Xeon).", "levels of the glass in our DFT code, once with HSE06 and twice with dielectric-dependent PBE0, 6 runs (99 atoms): 262 to 554 s each on 16 vCPUs (AMD EPYC, Intel Xeon).", "melt and quench of the insulator on the channel with PET-MAD, 10 runs (236 atoms): 739 to 1,341 s each on 16 vCPUs (AMD EPYC, Intel Xeon).", "r²SCAN relaxation of the stack in our DFT code, 10 runs (236 atoms): 302 to 1,204 s each on 16 vCPUs (AMD EPYC, Intel Xeon)."]}